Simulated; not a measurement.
{"formula": "Rb4CuSi2O7", "space_group": "P-1", "property": "surface energy and band edges", "of": {"face": "(0 1 -1)", "termination": "O, with Rb at 0.12 Å beneath it as cut"}, "method": {"name": "r²SCAN on a slab, with HSE06 for the band edges that are marked so", "program": "dft", "known_error": "Magnets with a gap are untested, and on ten faces of other crystals ionisation energies were on average 0.8 eV too low in r²SCAN and 0.4 eV off in HSE06, and up to 1.7 and 1.1 too low."}, "notes": ["The slab was started in the crystal's magnetic order, and no other was tried at the face.", "The moments are sizes, for each element's outermost atoms, however deep those lie. Each is within a sphere whose radius is about 0.4 of its atom's shortest bond, so a change in that bond at the face changes the value by that alone.", "The cut breaks 13.9 Rb–O (2.79 to 3.01 Å) bonds per nm², for the two new faces together.", "The slab's atoms weren't shaken in DFT, so any distortion that orders the orbitals at the face may have been missed. In our tests with a U on six faces whose ions have a choice of orbitals, shaking lowered two surface energies, by 12 and 23%.", "The slab is bare and stoichiometric. A learned potential (PET-OMat) chose its cut and starting positions, from which r²SCAN relaxed it, with its middle held. A reconstruction may have been missed.", "The remaining notes are on the crystal's structure and ground state.", "r²SCAN can choose the wrong magnetic order, or give one to a crystal that really has none."], "caution": "The crystal's structure or ground state is in some doubt; see the notes after the results.", "structure": {"cell": {"a": 6.279, "b": 7.131, "c": 7.156, "alpha": 114.57, "beta": 100.43, "gamma": 107.86}, "sites": [["Rb", "2i", 0.1804, 0.4204, 0.7791], ["Rb", "2i", 0.4357, 0.9567, 0.7235], ["Cu", "1a", 0, 0, 0], ["Si", "2i", 0.2825, 0.4202, 0.275], ["O", "1h", 0.5, 0.5, 0.5], ["O", "2i", 0.0245, 0.2599, 0.267], ["O", "2i", 0.2957, 0.6415, 0.2628], ["O", "2i", 0.3133, 0.2296, 0.0638]], "relaxed_in": "r²SCAN", "starting_structure": "a calculated one from the Materials Project", "slab": {"atoms": 84, "thickness_A": 18.0, "surface_cell": {"a": 6.28, "b": 13.8, "gamma": 92.8}}}, "values": {"surface_energy_J_per_m2": 0.29, "ionisation_energy_eV": 3.86, "electron_affinity_eV": 2.17, "ionisation_energy_hse06_eV": 4.99, "electron_affinity_hse06_eV": 1.18, "gap_at_face_eV": 1.69, "tensile_surface_stress_averaged_over_directions_N_per_m": 0.5, "outer_atoms_move_out_from_slab_middle_A": {"O": -0.05}, "moment_within_spheres_of_topmost_atoms_μB": {"Cu": 0.61}, "their_moment_within_spheres_in_the_crystal_μB": {"Cu": 0.62}}, "ground_state": {"method": "r²SCAN", "program": "dft", "energy_above_hull_meV_per_atom": 1, "magnetic_order": "antiferromagnetic"}, "notes_on_the_results": {"notes": ["The remaining notes are on the crystal's structure and ground state.", "Without a U, the gap in r²SCAN of a compound with moments on an open d shell can be several times too narrow."]}, "run_times": {"this_property": ["The learned potential PET-OMat, first guess at the structure, which DFT may not use (28 atoms): 14 s on 4 vCPUs (AMD EPYC).", "The learned potential PET-OMat, screening and relaxations of candidate slabs, 5 runs: from 9 s (at most 96 atoms) to 9.8 min (at most 96 atoms, 13 faces) on 16 vCPUs (AMD EPYC), summing to 21 min.", "r²SCAN relaxation in a fixed cell, 2 runs (spin-polarised, cell with vacuum): 6 s (56 atoms, 6 k-points, 6 steps) and 7 s (84 atoms, 4 k-points, 5 steps) on one H100 GPU.", "r²SCAN relaxation in a fixed cell, 4 runs (spin-polarised, cell with vacuum): from 94 s (84 atoms, 6 k-points, 4 steps) to 8.1 min (168 atoms, 4 k-points, 8 steps) on 16 vCPUs (AMD EPYC), summing to 15 min.", "r²SCAN single point, 3 runs (spin-polarised): from 55 s (28 atoms, 40 k-points) to 3.3 min (56 atoms, 8 k-points, cell with vacuum) on 4 vCPUs (Intel Xeon), summing to 5.2 min.", "r²SCAN single point, 9 runs (spin-polarised): from 15 s (28 atoms, 32 k-points) to 3.8 min (168 atoms, 4 k-points, cell with vacuum) on 16 vCPUs (AMD EPYC), summing to 14 min.", "r²SCAN single point with band energies, 4 runs (spin-polarised): from 14 s (28 atoms, 18 k-points, bands at 1 k-point) to 8.2 min (168 atoms, 4 k-points, bands at 14 k-points, cell with vacuum) on 16 vCPUs (AMD EPYC), summing to 17 min.", "HSE06 single point with band energies (28 atoms, 18 k-points, bands at 3 k-points, spin-polarised): 37 s on 32 vCPUs (AMD EPYC).", "HSE06 single point, 3 runs (spin-polarised, cell with vacuum): from 1.7 min (56 atoms, 2 k-points) to 8.2 min (112 atoms, 2 k-points) on 16 vCPUs (AMD EPYC), summing to 14 min.", "Together these used 22 vCPU-hours and 12 s of an H100.", "These runs were for 3 cuts of its faces together."]}}